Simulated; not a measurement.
{"formula": "CaYSc2Se4", "space_group": "P2/m", "property": "Bader charges", "method": {"name": "r²SCAN, with Bader's analysis of the density", "program": "our DFT code", "known_error": "In our tests on over 100 crystals, our DFT code's and VASP's mean charges of an element differed by 0.01 e in the median, and by about 0.3 e at most, in perchlorates, where our DFT code's match a calculation with all the electrons."}, "notes": ["A Bader charge is not an oxidation state: in a salt it's usually smaller, and in an alloy it also counts how the atoms share the space.", "Our own script averages the atoms' charges, and gives any maximum of the density on a bond between two like atoms of a non-metal or metalloid to those atoms.", "Electrons between the atoms, as in an electride, count as an atom's unless the density has a maximum there."], "structure": {"cell": {"a": 6.913, "b": 3.976, "c": 6.912, "beta": 109.34}, "sites": [["Ca", "1a", 0, 0, 0], ["Y", "1f", 0, 0.5, 0.5], ["Sc", "1e", 0.5, 0.5, 0], ["Sc", "1g", 0.5, 0, 0.5], ["Se", "2m", 0.265, 0, 0.7545], ["Se", "2n", 0.2656, 0.5, 0.2562]], "relaxed_in": "r²SCAN", "starting_structure": "a calculated one from the Alexandria database"}, "values": {"mean_charges_e": {"Ca": 1.41, "Y": 1.72, "Sc": 1.59, "Se": -1.58}, "mean_basin_volumes_Å3": {"Ca": 13.2, "Y": 16.1, "Sc": 11.9, "Se": 31.6}}, "ground_state": {"method": "r²SCAN", "program": "our DFT code", "energy_above_hull_meV_per_atom": 42, "magnetic_order": "none"}, "run_times": {"this_property": ["Our DFT code, r²SCAN single point with Bader charges (8 atoms, 490 k-points): 17 s on 16 vCPUs (AMD EPYC)."]}}